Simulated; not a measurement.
{"formula": "Ti3InN", "space_group": "Pm-3m", "property": "electron–phonon coupling and superconductivity", "method": {"name": "An attempt at harmonic phonons and their coupling to the electrons by linear response in r²SCAN, without spin–orbit coupling", "program": "dft", "known_error": "In our tests, several metals that have been made had an imaginary phonon in PBEsol, and of the 48 that didn't, three had one in r²SCAN."}, "notes": ["The run wasn't on the structure given, but on the one to which it relaxes again in r²SCAN without moments.", "The remaining notes are on the crystal's structure and ground state.", "A real form can lie above another if it is made at high pressure or temperature. DFT can also misrank two forms, as r²SCAN puts rutile above anatase, and hcp Co above bcc."], "caution": "The crystal's structure or ground state is in some doubt; see the notes after the results.", "structure": {"cell": {"a": 4.194}, "sites": [["Ti", "3c", 0, 0.5, 0.5], ["In", "1a", 0, 0, 0], ["N", "1b", 0.5, 0.5, 0.5]], "relaxed_in": "r²SCAN", "starting_structure": "a calculated one from the Materials Project"}, "values": {"electron_phonon_coupling_lambda": null, "superconducting_temperature_K": null}, "ground_state": {"method": "r²SCAN", "program": "dft", "energy_above_hull_meV_per_atom": 28, "magnetic_order": "antiferromagnetic"}, "notes_on_the_results": {"notes": ["No value is given. The ground state has moments, which a run in PBEsol didn't keep, and this calculation is of the crystal without them.", "In r²SCAN it has an imaginary harmonic phonon, of 4.8i meV at q = (0.5, 0.5, 0) in the reciprocal axes of the cell that is given. The crystal may distort, or be held by its atoms' own motion, or the functional may be wrong. A mode this small can also come from too few k-points. In that phonon, Ti has 100% of the atoms' mean square displacement. Of the mean square motion between Ti and its nearest neighbours (N), nearly all is across the bonds. The run stops at the first phonon past about 2.5i meV, so any that it hadn't reached may be more strongly imaginary. There were 2 runs, in which the phonons' mesh, the k-points and the Fermi surface's mesh stood for supercells of the following widths. At 13, 38 and 100 Å, some phonons came out imaginary between the calculated wavevectors. At 14, 43 and 116 Å, a calculated phonon was imaginary, at 4.8i meV.", "The remaining notes are on the crystal's structure and ground state.", "The crystal lies 28 meV per atom above another structure of this formula, one from OQMD in space group Cmcm.", "DFT often gives a metal weak moments that the real one lacks, so this one's may not be real.", "In its magnetic order, a distortion strains the crystal by up to 2.8% and shifts atoms by up to 0.02 Å, which is averaged out in the structure that is given."]}, "run_times": {"this_property": ["r²SCAN single point, 2 runs (5 atoms): 6 s (128 k-points) and 7 s (1,372 k-points) on 4 vCPUs (AMD EPYC).", "r²SCAN relaxation (5 atoms, 500 k-points, 4 steps): 7 s on 4 vCPUs (AMD EPYC).", "r²SCAN DFPT electron–phonon coupling with its ground state, Boltzmann resistivity and Eliashberg equations, stopped early after an imaginary phonon, 2 runs (5 atoms): 11 min (864 k-points, 32-point q-mesh) and 16 min (9×9×9 k-mesh, 3×3×3 q-mesh) on 16 vCPUs (AMD EPYC).", "Together these used 7.2 vCPU-hours."]}}